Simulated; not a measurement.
{"formula": "MgIn2S4", "space_group": "Imma", "property": "the elastic constants, and the bulk, shear and Young's moduli, in a hybrid", "method": {"name": "small strains in a hybrid, starting from the crystal as relaxed in B3LYP", "program": "dft", "run_in": "B3LYP", "as_run": ["The DFT code strained the relaxed crystal in B3LYP. Its stresses are corrected for a coarse k-mesh by runs of r²SCAN."], "by_quantity": ["elastic constant C₁₁, elastic constant C₁₂, elastic constant C₁₃, elastic constant C₃₃, elastic constant C₄₄, elastic constant C₆₆: B3LYP; in the model cell's axes, which needn't be the real crystal's"], "in_general": "The crystal is strained slightly along each independent direction, in the hybrid that relaxed it and its own magnetic order. Each cell's atoms are relaxed on a coarse k-mesh, and r²SCAN's change of stress on a fine one corrects for that, except in a magnetic or correlated insulator, or where a strain nearly closes r²SCAN's gap. The moduli are Hill's means at 0 K. The DFT code relaxes the crystal and each strained cell's atoms, and gives the stresses. Our own scripts combine them and fit the constants.", "caveats": ["The real crystal is a cubic spinel that is mostly inverse, with Mg and In mixed on the octahedral sites. This is an ordered model of the wholly inverse one, in Imma, whose a and b axes lie at 45° to the cube's."]}, "notes": ["The DFT code strained the relaxed crystal in B3LYP. Its stresses are corrected for a coarse k-mesh by runs of r²SCAN."], "values": {"bulk_modulus_in_GPa": 67, "shear_modulus_in_GPa": 29, "Young's_modulus_in_GPa": 76}, "structure": {"cell": {"a": 7.749, "b": 7.674, "c": 10.848}, "sites": [["Mg", "4a", 0, 0, 0], ["In", "4c", 0.25, 0.25, 0.25], ["In", "4e", 0, 0.25, 0.6157], ["S", "8h", 0, 0.0125, 0.2412], ["S", "8i", 0.228, 0.25, 0.0084]], "relaxed_in": "B3LYP", "starting_structure": "a guess, made by putting its elements into the structure of NiFe2O4 from the Materials Project"}, "notes_on_the_results": {"notes": ["Elastic constants in GPa (atoms relaxed under strains of about 1%, x along a and y in the plane of a and b): C₁₁ = 120, C₁₂ = 30.4, C₁₃ = 57.0, C₂₂ = 110, C₂₃ = 55.8, C₃₃ = 90.2, C₄₄ = 41.5, C₅₅ = 43.5, C₆₆ = 16.3.", "A polycrystal, by Hill's mean: bulk modulus 67.3 GPa, shear modulus 29.0 GPa, Young's modulus 76.1 GPa, Poisson's ratio 0.31.", "Held at B3LYP's lattice and not its own, and with its atoms relaxed, r²SCAN gives a bulk modulus of 63.6 GPa and a shear modulus of 28.7 GPa."]}, "run_times": {"this_calculation": ["r²SCAN relaxation in a fixed cell for the elastic constants, 7 runs (14 atoms, 72 k-points, 4 steps): 8 to 14 s each on 16 vCPUs, summing to 80 s.", "B3LYP relaxation in a fixed cell for the elastic constants, 6 runs (14 atoms, 16 k-points): from 16 s to 23 s (both of those: 2 steps) on 16 vCPUs (AMD EPYC), summing to 2.0 min.", "r²SCAN single point for the elastic constants, 12 runs (14 atoms): from 4 s (16 k-points) to 11 s (72 k-points) on 4 vCPUs (AMD EPYC), summing to 91 s.", "Together these used 59 vCPU-minutes."]}}